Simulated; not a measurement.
{"formula": "La2RhPt4Sn3", "space_group": "P-4m2", "property": "Bader charges", "method": {"name": "r²SCAN, with Bader's analysis of the density", "program": "our DFT code", "known_error": "In our tests on over 100 crystals, our DFT code's and VASP's mean charges of an element differed by 0.01 e in the median, and by about 0.3 e at most, in perchlorates, where our DFT code's match a calculation with all the electrons."}, "notes": ["Sites are numbered by element in the order of the structure's list, and are given only where an element's atoms differ by 0.05 e or more.", "A Bader charge is not an oxidation state: in a salt it's usually smaller, and in an alloy it also counts how the atoms share the space.", "Our own script averages the atoms' charges, and gives any maximum of the density on a bond between two like atoms of a non-metal or metalloid to those atoms.", "Electrons between the atoms, as in an electride, count as an atom's unless the density has a maximum there.", "The values leave out spin–orbit coupling."], "structure": {"cell": {"a": 4.181, "c": 12.309}, "sites": [["La", "2g", 0, 0.5, 0.2257], ["Rh", "1a", 0, 0, 0], ["Pt", "1c", 0.5, 0.5, 0.5], ["Pt", "1d", 0, 0, 0.5], ["Pt", "2g", 0, 0.5, 0.8458], ["Sn", "1b", 0.5, 0.5, 0], ["Sn", "2g", 0, 0.5, 0.6329]], "relaxed_in": "r²SCAN", "starting_structure": "a calculated one from the Alexandria database"}, "values": {"mean_charges_e": {"La": 1.6, "Rh": -0.46, "Pt": -1.05, "Sn": 0.49}, "charges_of_unlike_sites_e": {"Pt1": -0.84, "Pt2": -0.83, "Pt3": -1.27, "Sn1": 0.4, "Sn2": 0.53}, "mean_basin_volumes_Å3": {"La": 21.5, "Rh": 19.8, "Pt": 23.4, "Sn": 19.6}}, "ground_state": {"method": "r²SCAN", "program": "our DFT code", "energy_above_hull_meV_per_atom": 112, "magnetic_order": "none"}, "run_times": {"this_property": ["Our DFT code, r²SCAN single point with Bader charges (10 atoms, 392 k-points): 51 s on 4 vCPUs (Intel Xeon)."]}}